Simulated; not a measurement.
{"material": "amorphous B₃₇H₃₂C₃₁ at 2.208 g/cm³", "nominal_atomic_percent": {"B": 37.0, "C": 31.0, "H": 32.0}, "how_its_cells_were_made": "Learned potentials (NEPs) cooled 6 melts of about 129 atoms (starting temperature 3400 to 3600 K) at 7.4 to 31 K/ps, at the stated density. Of several coolings of each, the amorphous one of lowest energy was annealed by the learned potential PET-MAD. The amorphous ones were 6 from NEP89. VASP, in r²SCAN+rVV10 without spin, then relaxed each glass's atoms at 0 K. Springs hindered gas molecules from forming while it was hot. The density is an input. So fast a quench leaves far more dangling bonds than a real film has, and the composition may really crystallise or unmix.", "cell": "Number 2 of 6. One cell's values scatter about the glass's.", "atoms_in_the_cell": {"B": 48, "C": 40, "H": 42}, "structure": {"method": "A learned potential's quench, last relaxed in r²SCAN+rVV10 by our DFT code.", "cubic_cell_side_angstrom": 9.218, "positions_angstrom": {"B": [[2.47, 4.63, 6.24], [2.52, 5.4, 1.99], [8.03, 5.99, 3.4], [5.3, 2.37, 6.46], [0.89, 7.47, 3.15], [4.01, 2.35, 5.28], [5.46, 8.82, 4.49], [6.06, 7.93, 1.93], [3.18, 5.02, 8.03], [2.4, 6.83, 2.82], [2.76, 8.97, 3.82], [1.39, 2.6, 5.41], [3.15, 1.07, 7.77], [7.6, 8.03, 2.71], [0.02, 6.53, 1.17], [3.53, 3.49, 1.59], [3.95, 0.73, 4.38], [6.16, 1.89, 3.29], [3.62, 8.72, 1.94], [1.97, 6.01, 5.3], [3.51, 6.05, 6.23], [1.27, 1.21, 1.43], [0.37, 3.2, 4.1], [6.62, 4.16, 4.71], [2.6, 1.15, 2.37], [2.83, 0.5, 0.78], [7.28, 6.41, 4.84], [7.27, 4.51, 3.03], [0.96, 0.8, 3.17], [0.23, 6.76, 6.44], [5.74, 2.75, 4.77], [4.67, 5.01, 0.31], [1.13, 4.55, 7.58], [7.31, 8.91, 4.23], [0.09, 4.14, 5.52], [2.38, 3.33, 3.84], [8.01, 3.13, 7.06], [1.78, 7.11, 1.34], [8.28, 4.5, 4.29], [4.5, 2.14, 3.63], [4.54, 7.34, 4.11], [6.31, 7.52, 3.7], [7.74, 1.21, 3.62], [3.38, 7.8, 8.35], [5.82, 5.77, 4.82], [1.32, 5.46, 0.91], [0.43, 2.31, 8.81], [8.85, 2.73, 2.07]], "C": [[6.65, 2.39, 1.97], [0.7, 7.83, 7.49], [1.74, 5.9, 3.78], [3.75, 2.9, 0.14], [5.86, 7.17, 0.55], [7.79, 4.26, 5.82], [6.8, 3.67, 8.04], [7.64, 8.6, 5.8], [6.41, 1.47, 5.97], [3.99, 4.96, 1.7], [1.19, 8.76, 3.98], [8.2, 0.32, 6.8], [1.77, 5.32, 8.69], [7.83, 1.72, 6.34], [5.09, 9.19, 2.02], [0.37, 3.22, 7.61], [5.14, 0.68, 3.31], [5.38, 3.57, 7.44], [3.51, 7.72, 3.12], [6.33, 0.06, 5.59], [7.5, 3.54, 1.87], [0.74, 2.65, 1.04], [6.08, 5.66, 0.31], [7.98, 7.14, 6.01], [8.74, 7.04, 2.56], [0.15, 0.25, 0.9], [6.97, 5.14, 8.42], [6.49, 8.06, 8.74], [3.76, 1.48, 9.11], [0.88, 5.29, 6.18], [0.01, 0.84, 8.74], [2.76, 3.33, 5.33], [2.72, 8.17, 0.55], [0.29, 0.07, 7.44], [4.39, 6.01, 4.91], [3.87, 6.46, 7.69], [9.05, 1.88, 3.36], [3.23, 2.58, 2.79], [3.62, 8.94, 7.28], [4.33, 3.84, 8.5]], "H": [[4.66, 5.28, 2.49], [3.9, 5.27, 4.28], [6.79, 3.0, 8.9], [1.7, 6.33, 8.36], [7.6, 3.94, 0.88], [4.95, 6.52, 7.61], [8.15, 1.12, 8.7], [1.08, 0.57, 6.9], [2.35, 1.78, 7.3], [8.03, 5.37, 8.57], [4.71, 8.93, 7.15], [1.27, 1.44, 5.47], [1.25, 3.76, 3.31], [7.49, 0.13, 7.59], [0.33, 7.4, 8.42], [1.78, 7.84, 7.59], [8.42, 0.44, 1.41], [4.24, 1.58, 6.3], [3.23, 8.62, 6.31], [6.46, 5.26, 1.23], [8.39, 1.81, 5.41], [4.79, 1.12, 8.99], [0.83, 5.38, 3.55], [7.7, 5.14, 6.4], [0.09, 5.19, 1.22], [7.57, 7.98, 8.81], [7.19, 8.64, 1.7], [0.71, 8.8, 4.96], [5.3, 4.43, 6.77], [0.32, 8.42, 0.89], [8.56, 6.73, 0.24], [4.78, 7.32, 0.45], [1.38, 3.53, 1.16], [5.36, 0.66, 1.24], [6.67, 5.68, 7.53], [6.9, 5.63, 2.69], [6.57, 1.77, 1.08], [2.37, 7.1, 5.72], [0.89, 2.53, 6.85], [6.18, 7.83, 7.73], [7.54, 6.9, 6.98], [6.23, 9.1, 8.91]]}}, "density": {"method": "It's an input.", "g_per_cm3": 2.21}, "pressure": {"method": "The static pressure at that density, in r²SCAN+rVV10 by our DFT code.", "known_error": "It was within 1.5 GPa of VASP's in 19 films. It depends on the quench, and isn't a prediction of a deposited film's stress.", "caution": "Some of these results are doubtful; see the notes after them.", "gpa": 18.9, "notes_on_the_results": {"caution": ["At this density the quenched network is strongly compressed, so the values below aren't those of a film that is free of stress."]}}, "thermal_conductivity": {"method": "Calculated by the harmonic theory of Allen and Feldman, in r²SCAN+rVV10 without spin, by our plane-wave PAW DFT code. That relaxed the cell's atoms again at its volume, to 0.003 eV/Å, and found its force constants by perturbation theory, at 500 eV and the k-point (¼, ¼, ¼). They were interpolated to 4×4×4 wavevectors, with the long-ranged forces of the Born charges. A mode's diffusivity sums its couplings to the others by the heat flux, and we gave that sum's delta function a Gaussian's standard deviation of 2.3 meV, which is four spacings of the lower half of the modes. The modes have Bose–Einstein statistics, and the structure is frozen at every temperature. Anharmonicity, the long free paths of sound waves, any electrons' heat and a film's interfaces are left out.", "known_error": "It failed its check, and can read far too low. For 17 films of silicon nitride, silicon and carbon at room temperature, it gave a median 0.7 of the measured value, and 0.4 to 1.0 for eight in ten. It told them apart no better than one constant does. Hydrogenated silicon came out at a third of the measured value, and a bulk diamond-like carbon at under a tenth. Three carbon films read 0.8 to 1.5 at room temperature, and 0.4 to 0.9 at 100 K.", "cautions": ["Some of these results are doubtful; see the notes after them."], "at_300_k_w_per_m_k": 1.38, "along_x_y_and_z_at_300_k_w_per_m_k": [1.36, 1.51, 1.26], "by_temperature_w_per_m_k": {"100 K": 0.431, "150 K": 0.729, "200 K": 0.988, "250 K": 1.2, "300 K": 1.38, "400 K": 1.63, "500 K": 1.79, "600 K": 1.9}, "notes_on_the_results": {"cautions": ["In this cell, halving or doubling the Gaussian changes the value at 100 K by 15%."]}}, "dielectric_response": {"method": "Perturbation theory in r²SCAN+rVV10 by our DFT code, on a shifted 2×2×2 mesh, with the ions' part from the harmonic modes at Γ. One soft mode can dominate that part in a cell.", "known_error": "These weren't checked against measurements, and defect levels in a quenched cell's gap can inflate them. In 16 cells the electronic constant was a median 7% above that of a method in VASP, and the static one 11%.", "electronic_dielectric_constant": 9.74, "static_dielectric_constant": 14.0, "mean_born_charges_e": {"B": 0.8, "C": -0.91, "H": -0.05}}, "run_times": ["r²SCAN+rVV10 relaxation, perturbation theory with a field and Allen–Feldman sums in our DFT code (130 atoms): 480 s on 16 vCPUs (AMD EPYC)."]}